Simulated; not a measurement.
{"formula": "CrBr3", "space_group": "R-3", "property": "relaxed structure and ground state", "method": {"name": "revPBE", "program": "dft", "in_general": "The crystal is relaxed with density functional theory in a plane-wave PAW code, using revPBE, a GGA functional, with spin. DFT starts from a learned potential's guess (PET-MAD or PET-OMat) where that lies near the starting structure, and from the starting structure too where the guess goes far. A few collinear magnetic orders are tried wherever a moment survives, and the relaxation keeps the starting symmetry unless such an order lowers it. All this is at 0 K, for perfectly ordered crystals, without zero-point energy, spin–orbit coupling, a Hubbard U or long-range dispersion forces.", "caveats": ["It is sometimes given in P3, a subgroup of this structure's R-3."]}, "caution": "Some of these results are doubtful; see the notes after them.", "values": {"volume_Å3_per_atom": 39.72, "density_g_per_cm3": 3.05, "formation_energy_eV_per_atom": -0.818, "band_gap_eV": 1.5, "least_direct_gap_eV": 1.5, "magnetic_order": "ferromagnetic", "net_spin_moment_μB_per_formula_unit": 3.0, "largest_atomic_spin_moment_μB": 2.85}, "structure": {"cell": {"a": 6.552, "c": 25.645}, "sites": [["Cr", "6c", 0, 0, 0.1667], ["Br", "18f", -0.0299, 0.3035, 0.1103]], "relaxed_in": "revPBE", "starting_structure": "a measured one from the Crystallography Open Database", "before_relaxation": {"space_group": "R-3", "cell": {"a": 6.26, "c": 18.2}, "sites": [["Cr", "6c", 0, 0, 0.1667], ["Br", "18f", 0, 0.3333, 0.0887]]}}, "measured": ["Measured at an unlisted temperature: a = 6.260 Å and c = 18.200 Å (Kongelige Norske Videnskapers Selskab, Forhandlinger 5, 42, 1932; COD 1010151). Cells that old were often given in kX units, and so may be 0.2% too short. The relaxed volume is 54.4% larger. In the measured cell, the relaxed fractional coordinates put the farthest atom 0.43 Å from its measured place."], "notes_on_the_results": {"notes": ["Relaxed CrBr₃: space group R-3, 8 atoms in the primitive cell, 39.72 Å³ per atom, 3.05 g/cm³", "Neighbours: Cr has 6 Br at 2.54 Å [CrBr₆ octahedron, angles 84 to 95°]. Br has 2 Cr at 2.54 Å (96° apart). The shortest Cr–Cr distance is 3.78 Å.", "The strongest bonds, judged by their lengths, form layers, and the shortest contact between those is Br–Br at 6.03 Å.", "DFT ends in this structure both from the starting structure and from a learned potential's guess.", "Formation energy: −0.818 eV per atom, from antiferromagnetic bcc Cr (space group Im-3m) and solid Br₂ (space group Cmce).", "Magnetism: undecided, since the lowest states are too close to rank with confidence. One has opposed spins and no net moment, and the results here are for another, which is ferromagnetic, with a net moment of 3.00 μB per formula unit (μ₀M = 0.220 T). The moments within atomic spheres, whose radii are about 0.4 of each atom's shortest bond and so grow with it, are Cr 2.85, Br −0.05 μB.", "This is the lowest state found from 14 collinear starts. On the structure relaxed from parallel spins, rougher runs with fewer k-points give the states these energies in meV per Cr, by the share of Cr–Cr pairs that are opposed: none at 3.78 Å and all at 8.55 Å, 0.0; parallel, 0; 1/3 at 3.78 Å and all at 8.55 Å, +7.3; 1/3 at 3.78 Å and none at 8.55 Å, +7.3; all at 3.78 Å and none at 8.55 Å, +15.7. With the full k-points, and relaxed only where that promised a gain, the best other state lies within 0.1 meV per Cr of it. The list leaves out further states, from +13.3 up.", "Band gap (revPBE): 1.50 eV, direct, at the zone-boundary point k = (0, 0.5, 1). Both edges belong to the majority spin. The valence bands are as high at the zone-boundary point k = (0.5, 0, 0.5), to within 0.01 eV. Here k is in the reciprocal axes of the conventional cell."], "on_the_method": {"caveats": ["Its layers, chains or molecules are all but unbound in this functional, so its volume probably depends on where the relaxation stopped."]}}, "run_times": {"this_calculation": ["revPBE single point, 17 runs: from 4 s (8 atoms, 25 k-points, light settings) to 9 s (16 atoms, 16 k-points, spin-polarised, light settings) on 4 vCPUs (AMD EPYC), summing to 1.8 min.", "revPBE single point (16 atoms, 64 k-points, spin-polarised, light settings): 5 s on 16 vCPUs (AMD EPYC).", "revPBE relaxation, 4 runs (8 atoms, spin-polarised): from 6 s (25 k-points, 2 steps) to 25 s (50 k-points, 13 steps) on 4 vCPUs (AMD EPYC), summing to 56 s.", "revPBE relaxation, 2 runs (spin-polarised, 2 steps): 19 s (8 atoms, 196 k-points) and 27 s (16 atoms, 98 k-points) on 16 vCPUs (AMD EPYC).", "revPBE single point with band energies, 2 runs (8 atoms, 196 k-points, spin-polarised): 9 s (bands at 52 k-points) and 9 s (bands at 60 k-points) on 16 vCPUs (AMD EPYC).", "Together these used 29 vCPU-minutes."]}}